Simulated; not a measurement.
{"material": "amorphous C₆₆H₃₄ at 2.601 g/cm³", "family": "covalent amorphous films", "design": {"base": "C", "second": "H", "second_percent": 34, "third": null, "third_percent": 0, "fourth": null, "fourth_percent": 0, "packing": 97}, "nominal_atomic_percent": {"C": 66.0, "H": 34.0}, "method": "One cell of this glass, which learned potentials quenched from the melt and DFT then relaxed. One cell's values scatter about the glass's. Springs hindered gas molecules from forming while it was hot, and where there is Si they also hinder any O from bonding to C or H. The density is an input. So fast a quench leaves far more dangling bonds than a real film has, and the composition may really crystallise or unmix. VASP then calculated the cells in r²SCAN+rVV10 at one k-point, without spin. A cell counts as relaxed if no force is over 0.15 eV/Å. A learned potential proposes how the ions follow a strain or a field, and directions in which it slides are pinned. That can leave one cell's modulus a fifth too high. The moduli are Voigt's averages, an upper bound. Neighbours are counted within 0.4 Å of the sum of their covalent radii but not across four-membered rings, and their means are over the atoms other than hydrogen. The mean bond length averages each kind of bond's median, and leaves out bonds to hydrogen. The formation energy is from the elements' crystals and molecules, whose runs had their own cutoff and k-meshes, with no correction. The electrons' responses are plain r²SCAN's. The spectrum is of independent electrons on a finer mesh, with the empty bands raised by HSE06's shift. The index is at 633 nm, from ε∞ in a finite field, with that spectrum's dispersion. A defect's absorption can pull a cell's index below √ε∞.", "check_against_measurements": {"summary": "Against measurements on deposited films, at their measured densities, this method's mean error, and its root-mean-square error in a change, were: Young's modulus 15% high and 31% (9 cases, and 4 with no value); index 31% high and 76% (10 cases, and 7 with no value); dielectric constant κ 4% low and 23% (13 cases, and 1 with no value). Over amorphous materials of all sorts, they were 1% high and 2% for 50 bond lengths, and 1% high and 13% for 53 coordination numbers. The index did no better than predicting no change. No formation energy or thermal conductivity was compared.", "properties": {"Young's modulus": {"bar": "missed, with an error in a change of 31%, against a bar of 22% and 143% for predicting no change", "least_change_taken_as_resolved": "37%"}, "dielectric constant κ": {"bar": "missed, with an error in a change of 23%, against a bar of 15% and 40% for predicting no change", "least_change_taken_as_resolved": "27%"}, "mean bond length": {"bar": "missed, with an error in a change of 2.7% among films, against a bar of 2% and 22% for predicting no change", "least_change_taken_as_resolved": "4%"}, "mean coordination number": {"bar": "missed, with an error in a change of 13% (15% among films), against a bar of 10% and 69% for predicting no change", "least_change_taken_as_resolved": "17%"}}, "failed": {"refractive index": "an error in a change of 76%, against a bar of 3.5% and 18% for predicting no change"}}, "atoms_in_the_cell": {"C": 85, "H": 44}, "density_g_per_cm3": 2.601, "youngs_modulus_gpa": 430.955, "mean_coordination": 3.741, "mean_bond_length_angstrom": 1.505, "formation_energy_ev_per_atom": 0.312, "pressure_gpa": 25.258, "bulk_modulus_gpa": 286.452, "shear_modulus_gpa": 172.485, "hse06_gap_between_levels_at_gamma_ev": 0.713, "failures": ["It gave no response to a field. Its ε∞ was very uneven or far too large, as a level in the gap can make it, and is left out."], "structure_from_the_learned_potential": {"cubic_cell_side_angstrom": 8.794, "positions_angstrom": {"C": [[4.926, 6.777, 2.885], [7.576, 7.519, 7.257], [5.623, 1.446, 1.627], [6.808, 2.863, 4.704], [4.804, 0.451, 2.368], [0.858, 1.741, 2.953], [6.19, 0.496, 5.709], [7.304, 6.873, 0.813], [4.839, 4.034, 1.677], [2.616, 8.768, 2.973], [2.911, 7.869, 0.83], [5.996, 2.925, 3.482], [3.348, 2.262, 2.031], [5.883, 0.41, 8.141], [1.288, 5.441, 1.798], [3.668, 8.316, 7.239], [6.671, 2.045, 2.498], [1.461, 2.252, 4.23], [1.586, 7.711, 4.75], [6.906, 0.213, 7.056], [7.911, 1.273, 0.704], [4.965, 4.437, 5.389], [5.262, 4.209, 3.122], [1.407, 7.448, 6.168], [8.761, 1.411, 8.274], [0.51, 6.25, 6.058], [6.055, 3.456, 5.947], [8.747, 3.47, 1.595], [7.888, 6.72, 6.023], [7.569, 5.629, 1.745], [3.766, 5.011, 1.351], [5.185, 7.844, 1.862], [3.082, 5.904, 7.138], [0.741, 6.914, 3.802], [7.172, 5.003, 7.929], [2.609, 7.496, 2.262], [4.403, 5.712, 7.831], [4.186, 4.064, 4.177], [7.335, 5.89, 3.231], [2.186, 1.222, 4.896], [6.94, 4.464, 6.601], [7.372, 8.423, 2.815], [5.832, 5.73, 3.51], [3.691, 0.609, 6.504], [5.343, 2.369, 6.576], [3.432, 0.973, 2.426], [0.387, 2.752, 5.236], [2.444, 1.309, 6.276], [7.914, 7.266, 3.595], [7.177, 5.45, 5.591], [3.604, 6.689, 3.043], [7.924, 1.364, 7.058], [2.324, 3.253, 1.961], [7.167, 1.373, 4.829], [5.43, 6.741, 7.409], [6.54, 0.567, 0.684], [2.487, 2.72, 6.724], [1.175, 3.417, 6.356], [0.054, 4.875, 1.584], [4.847, 1.242, 5.836], [1.92, 7.354, 8.62], [4.86, 8.018, 8.051], [5.743, 5.675, 5.064], [5.337, 6.897, 5.835], [8.455, 1.484, 5.657], [6.093, 7.961, 5.11], [2.265, 8.794, 4.271], [6.813, 6.533, 8.108], [2.481, 4.636, 1.651], [8.041, 5.031, 4.389], [4.4, 6.012, 0.499], [4.559, 2.581, 1.261], [0.597, 5.659, 4.633], [4.202, 2.433, 8.634], [4.331, 7.501, 0.616], [2.863, 2.761, 8.162], [1.056, 2.788, 2.008], [7.553, 7.63, 4.946], [7.205, 0.894, 3.359], [2.533, 7.318, 7.247], [5.385, 1.97, 7.931], [1.285, 6.823, 2.368], [7.588, 2.602, 1.391], [8.121, 3.534, 4.41], [6.653, 8.071, 1.513]], "H": [[3.255, 3.223, 6.152], [8.333, 3.304, 3.381], [6.921, 3.144, 0.74], [3.135, 6.177, 3.858], [6.561, 4.468, 8.636], [6.201, 2.488, 8.414], [4.305, 4.558, 6.201], [2.178, 2.107, 8.708], [5.146, 2.279, 3.682], [0.446, 2.372, 8.356], [4.292, 7.102, 5.636], [8.614, 1.547, 3.142], [3.111, 5.648, 6.083], [5.085, 0.452, 3.416], [7.37, 2.289, 7.162], [8.505, 7.742, 7.748], [1.695, 0.828, 6.9], [1.503, 4.364, 6.005], [0.611, 7.455, 1.794], [1.206, 0.762, 2.629], [2.36, 5.237, 7.595], [8.519, 0.691, 1.387], [3.323, 4.7, 4.081], [4.495, 1.443, 4.826], [2.579, 3.734, 8.557], [1.428, 4.995, 4.414], [5.602, 7.996, 4.152], [0.808, 8.253, 6.587], [5.438, 5.861, 0.75], [8.302, 7.222, 0.582], [0.607, 5.563, 6.88], [1.536, 6.371, 0.071], [2.844, 0.165, 0.743], [2.043, 3.141, 3.992], [4.746, 4.689, 7.728], [6.836, 4.892, 1.518], [0.546, 3.614, 7.218], [0.347, 0.68, 5.432], [1.075, 8.023, 8.674], [8.202, 4.855, 8.282], [0.763, 0.682, 8.305], [3.801, 3.058, 4.223], [5.661, 4.317, 1.06], [8.147, 8.494, 5.119]]}}, "structure_relaxed_by_dft": {"cubic_cell_side_angstrom": 8.794, "positions_angstrom": {"C": [[4.922, 6.746, 2.871], [7.561, 7.522, 7.254], [5.632, 1.451, 1.613], [6.803, 2.868, 4.71], [4.826, 0.456, 2.354], [0.853, 1.699, 2.951], [6.165, 0.489, 5.699], [7.305, 6.861, 0.8], [4.832, 4.024, 1.649], [2.736, 8.729, 3.013], [2.905, 7.861, 0.832], [5.993, 2.925, 3.478], [3.346, 2.252, 2.034], [5.875, 0.413, 8.125], [1.283, 5.456, 1.832], [3.666, 8.322, 7.253], [6.676, 2.045, 2.492], [1.42, 2.184, 4.249], [1.529, 7.838, 4.773], [6.897, 0.207, 7.052], [7.91, 1.275, 0.698], [4.985, 4.429, 5.405], [5.252, 4.209, 3.113], [1.389, 7.495, 6.196], [8.761, 1.408, 8.272], [0.509, 6.287, 6.054], [6.055, 3.463, 5.964], [8.768, 3.466, 1.57], [7.874, 6.722, 6.017], [7.571, 5.616, 1.738], [3.766, 4.996, 1.333], [5.191, 7.838, 1.855], [3.078, 5.919, 7.119], [0.684, 6.987, 3.791], [7.18, 5.002, 7.924], [2.62, 7.482, 2.266], [4.395, 5.708, 7.821], [4.192, 4.06, 4.195], [7.341, 5.88, 3.221], [2.133, 1.135, 4.922], [7.002, 4.425, 6.602], [7.367, 8.419, 2.8], [5.834, 5.714, 3.495], [3.686, 0.62, 6.529], [5.314, 2.392, 6.576], [3.465, 0.971, 2.416], [0.381, 2.739, 5.242], [2.424, 1.286, 6.306], [7.911, 7.265, 3.594], [7.186, 5.446, 5.583], [3.594, 6.645, 3.019], [7.902, 1.367, 7.067], [2.324, 3.259, 1.978], [7.154, 1.374, 4.833], [5.427, 6.733, 7.4], [6.538, 0.569, 0.671], [2.489, 2.722, 6.715], [1.18, 3.424, 6.35], [0.064, 4.871, 1.579], [4.843, 1.246, 5.833], [1.908, 7.34, 8.627], [4.863, 8.01, 8.048], [5.762, 5.667, 5.064], [5.325, 6.885, 5.826], [8.433, 1.486, 5.675], [6.067, 7.958, 5.105], [2.479, 8.724, 4.295], [6.816, 6.52, 8.095], [2.475, 4.644, 1.69], [8.059, 5.037, 4.38], [4.404, 6.01, 0.482], [4.554, 2.555, 1.244], [0.615, 5.712, 4.627], [4.188, 2.355, 8.636], [4.329, 7.497, 0.609], [2.909, 2.846, 8.149], [1.055, 2.775, 2.025], [7.521, 7.628, 4.941], [7.184, 0.876, 3.355], [2.523, 7.334, 7.253], [5.378, 1.923, 7.921], [1.27, 6.861, 2.379], [7.597, 2.599, 1.384], [8.125, 3.537, 4.418], [6.651, 8.064, 1.494]], "H": [[3.268, 3.169, 6.107], [8.331, 3.271, 3.404], [6.925, 3.138, 0.734], [3.131, 6.114, 3.824], [6.542, 4.477, 8.616], [6.167, 2.496, 8.394], [4.308, 4.568, 6.2], [2.144, 2.413, 0.006], [5.149, 2.281, 3.68], [0.471, 2.36, 8.344], [4.278, 7.084, 5.626], [8.614, 1.514, 3.117], [3.119, 5.673, 6.061], [5.111, 0.469, 3.405], [7.339, 2.288, 7.17], [8.491, 7.755, 7.744], [1.671, 0.818, 6.938], [1.494, 4.369, 5.971], [0.615, 7.485, 1.774], [1.224, 0.722, 2.645], [2.338, 5.252, 7.549], [8.501, 0.687, 1.398], [3.321, 4.694, 4.13], [4.456, 1.427, 4.829], [2.836, 3.904, 8.458], [1.465, 5.069, 4.401], [5.569, 7.989, 4.148], [0.777, 8.281, 6.646], [5.44, 5.857, 0.723], [8.309, 7.202, 0.574], [0.604, 5.586, 6.87], [1.516, 6.354, 0.064], [2.814, 0.155, 0.735], [2.094, 3.017, 4.05], [4.743, 4.682, 7.717], [6.837, 4.878, 1.509], [0.552, 3.631, 7.214], [0.308, 0.673, 5.465], [1.063, 8.013, 8.681], [8.201, 4.853, 8.316], [0.755, 0.665, 8.291], [3.795, 3.057, 4.233], [5.661, 4.28, 1.027], [8.104, 8.492, 5.113]]}}, "run_times": ["melt and quenches on learned NEPs in LAMMPS, and an anneal on PET-MAD-S 1.6, 6 runs (129 to 130 atoms): 7,698 to 14,787 s each on 4 vCPUs (AMD EPYC).", "r²SCAN+rVV10 relaxation in VASP, 6 runs (129 to 130 atoms): 294 to 1,350 s each on 16 vCPUs (AMD EPYC).", "r²SCAN response to a field in VASP, with no result, 2 runs: 50 to 119 s each on 16 vCPUs (Intel Xeon).", "r²SCAN+rVV10 elastic constants in VASP, 6 runs (129 to 130 atoms): 545 to 1,157 s each on 16 vCPUs (AMD EPYC, Intel Xeon).", "HSE06 levels in VASP, 4 runs (129 to 130 atoms): 54 to 416 s each on 16 vCPUs (AMD EPYC).", "r²SCAN optical spectrum in VASP, 4 runs (129 to 130 atoms): 257 to 823 s each on 16 vCPUs (AMD EPYC).", "r²SCAN response to a field in VASP, 2 runs (129 atoms): 884 to 887 s each on 16 vCPUs (AMD EPYC).", "r²SCAN+rVV10 force constants in VASP, 2 runs (129 atoms): 276 to 1,001 s each on 16 vCPUs (AMD EPYC, Intel Xeon).", "a step, with no result: 1,392 s on 16 vCPUs (Intel Xeon)."]}